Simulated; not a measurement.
{"formula": "MnGa4", "space_group": "Im-3m", "property": "electric field gradients and quadrupole couplings", "method": {"name": "r²SCAN", "program": "dft", "known_error": "In our tests on 74 crystals, none a known magnet or with a U, 83 quadrupole couplings lay typically 10% from the measured ones, but small ones can be far off, and in four salts with nearly degenerate d orbitals Fe's Mössbauer splittings were mostly 1.6 to 3 times too large."}, "notes": ["The gradients are for atoms at rest. Vzz is the tensor's principal value of largest size. A coupling is the size of eQVzz/h, for the isotope's tabulated quadrupole moment Q (Stone, IAEA, INDC(NDS)-0833, 2021).", "The gradients are those of the magnetic state, whose order, uneven filling of the orbitals or slight distortion can give a site a gradient or an asymmetry that the structure's symmetry forbids. Where it makes a site's atoms differ, the largest is given. An NQR line leaves out the hyperfine field of that order, which would split it.", "The remaining notes are on the crystal's structure and ground state.", "r²SCAN can give a metal moments that are too large, or that the real one lacks, and can choose the wrong order."], "structure": {"cell": {"a": 5.568}, "sites": [["Mn", "2a", 0, 0, 0], ["Ga", "8c", 0.25, 0.25, 0.25]], "relaxed_in": "r²SCAN", "starting_structure": "a calculated one from the Materials Project"}, "values": {"sites": {"Mn": {"Vzz_1e21_V_per_m2": 0.0}, "Ga": {"Vzz_1e21_V_per_m2": -15.9, "asymmetry": 0.0, "Vzz_axis": "along ⟨111⟩ (towards a neighbouring Mn)", "isotope": "69Ga", "quadrupole_coupling_size_MHz": 65.7, "highest_NQR_line_MHz": 32.8}}}, "ground_state": {"method": "r²SCAN", "program": "dft", "energy_above_hull_meV_per_atom": 0, "magnetic_order": "antiferromagnetic"}, "notes_on_the_results": {"notes": ["By Löwdin's projections, Ga's p orbital along the axis of Vzz holds 0.84 electrons, and the two across it 0.59 each on average. These counts move charge from anions to cations, so they compare only between sites with like neighbours, and to about 0.03 electron. They can explain a change of tens of percent in a gradient, but no smaller one."]}, "run_times": {"this_property": ["r²SCAN single point with electric field gradients, 2 runs (10 atoms, spin-polarised): 11 s (1,024 k-points) and 26 s (2,916 k-points) on 16 vCPUs (AMD EPYC).", "r²SCAN single point (10 atoms, 500 k-points, spin-polarised): 60 s on 4 vCPUs (AMD EPYC).", "Together these used 14 vCPU-minutes."]}}